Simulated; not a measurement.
{"formula": "PdZnAl4", "space_group": "I4_1/amd", "property": "orbital make-up of the electronic states", "method": {"name": "r²SCAN, with Löwdin's projections of the states", "program": "our DFT code", "known_error": "In our tests on 61 crystals, our DFT code and VASP agreed within 0.05 eV on a centre and 1 point on a share nine times in ten, but another choice of orbitals often changes a share by 10 to 60% of itself, and typically moves a centre by 0.1 eV, or by 0.3 for an early metal's d and 0.7 for a metal's p."}, "notes": ["Our DFT code projects the states on free atoms' orbitals, made orthogonal by Löwdin's method, and our own script averages over energy, so counts and shares are approximate.", "A shell's centre is the mean energy of the middle 80% of its filled states, over all its element's atoms, and its marks are the means around their 10% and 90% points. Its count includes its share of the bonds, so a formally empty shell has one too.", "In our tests against measurement (in arXiv:1505.05245 and arXiv:2007.11150), r²SCAN put the d states of Zn and Cd 1.6 to 3.2 eV too high.", "Energies are from the Fermi level, and states are counted down to −12 eV, or −17 for Zn 3d and Al 3p. A shell may have gaps between its marks, so its centre is a mean and needn't be a level. Weight in a distant band can pull a mark far out, and the centre too.", "Densities of states are of both spins, and are converged to about 5%, except beside narrow peaks and in dips. Those at the Fermi level are averaged over about 0.1 eV, so beside a steep edge they take in its tail.", "The rest of the states lies in shells that aren't named, such as most elements' outer s, or in no orbital, as between the atoms. Most metals' empty p shells aren't projected on, so their neighbours' counts and shares take in part of that weight."], "structure": {"origin_choice": 2, "cell": {"a": 5.896, "c": 11.838}, "sites": [["Pd", "4a", 0, 0.75, 0.125], ["Zn", "4b", 0, 0.25, 0.375], ["Al", "16f", 0.2457, 0, 0]], "relaxed_in": "r²SCAN", "starting_structure": "a guess, made by putting other elements into another crystal's structure, and relaxing or resizing it with learned potentials"}, "values": {"filled_shells": {"Pd 4d": {"electrons_per_atom": 9.3, "centre_eV": -4.53, "lower_mark_eV": -5.8, "upper_mark_eV": -3.0}, "Zn 3d": {"electrons_per_atom": 9.9, "centre_eV": -8.08, "lower_mark_eV": -8.3, "upper_mark_eV": -7.8}, "Al 3p": {"electrons_per_atom": 2.2, "centre_eV": -3.51, "lower_mark_eV": -7.8, "upper_mark_eV": -0.7}}, "states_at_the_fermi_level_per_eV_per_atom": 0.3, "mean_states_per_eV_per_atom_in_ranges_from_the_fermi_level": {"−1.5 to 0 eV": 0.35, "−0.3 to 0 eV": 0.29, "0 to 0.3 eV": 0.28, "0 to 1.5 eV": 0.22}, "shares_at_the_fermi_level_percent": {"Al 3p": 73, "Pd 4d": 5, "Zn 3d": 1, "the rest": 21}, "states_at_the_fermi_level_per_eV_per_atom_of_its_element": {"Pd 4d": 0.093, "Zn 3d": 0.012, "Al 3p": 0.32}}, "ground_state": {"method": "r²SCAN", "program": "our DFT code", "energy_above_hull_meV_per_atom": 0, "magnetic_order": "none"}, "notes_on_the_results": {"notes": ["Within 1.5 eV of the Fermi level the density of states, per eV and atom and averaged over about 0.1 eV, is highest (0.42) at −1.30 eV. Within 1.5 eV of the Fermi level it is lowest (0.20) at +1.10 eV."]}, "run_times": {"this_property": ["Our DFT code, r²SCAN single point with density of states (12 atoms, 7×7×7 k-mesh, 13×13×13 k-mesh for the density of states): 16 s on 16 vCPUs (AMD EPYC)."]}}